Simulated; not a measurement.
{"formula": "Ba2MgZnAs4", "space_group": "I-4m2", "property": "phonon spectrum", "method": {"name": "harmonic phonons by finite displacements in r²SCAN+rVV10", "program": "Our DFT code for the forces and phonopy 4.13 for the interpolation, with our own scripts for the force constants and sums", "known_error": "In our tests of r²SCAN, 11 of 136 crystals with a measured structure had an imaginary mode, and in 7 crystals whose lowest mode was at 20i to 73i cm⁻¹, VASP's lay within 9 cm⁻¹ of it."}, "notes": ["The force constants are from frozen waves at 4 distinct wavevectors, on a superlattice that is at least 8 Å across.", "The electrons are smeared by 0.15 eV, which weakens any anomaly that comes from the Fermi surface.", "The zone's boundary is listed only where a wave doubles the cell.", "In a metal an imaginary mode can depend on the functional: in our test on a compound without moments, one of about 70i cm⁻¹ in r²SCAN was a real 75 in PBEsol.", "The k-points can move a metal's low modes far: in our tests a denser mesh raised one by half in one metal, and made a large imaginary one real in another.", "The dispersion's lines are in the reciprocal axes of the conventional cell, and run from Γ up to the wave that doubles the primitive cell. A point with * is interpolated, which is least sure for the lowest branches, and can make a real mode imaginary. On a superlattice under 10 Å across, a low mode with * can be off by half or more, as one was in our test of HfVGe.", "A negative frequency is an imaginary one.", "Wavevectors q are in the reciprocal axes of the conventional cell."], "caution": "Some of these results are doubtful; see the notes after them.", "values": {"has_imaginary_modes": true, "most_imaginary_frequency_cm-1": -265, "most_imaginary_at": "Γ", "highest_frequency_cm-1": 317, "optical_frequencies_at_gamma_cm-1": [-265, -265, 65, 65, 68, 68, 88, 97, 97, 102, 123, 132, 132, 150, 160, 160, 160, 185, 299, 299, 316], "frequencies_at_zone_boundary_cm-1": {"q = (0, 0, 1)": [-265, -265, 33, 33, 38, 38, 54, 58, 88, 88, 89, 89, 102, 105, 132, 132, 156, 160, 160, 172, 189, 299, 299, 317], "q = (1/2, 1/2, 0)": [-132, -120, 71, 75, 78, 88, 93, 100, 102, 105, 117, 123, 126, 126, 126, 128, 141, 141, 164, 169, 192, 286, 314, 314], "q = (1/2, 0, 1/2)": [59, 67, 71, 75, 80, 86, 87, 97, 100, 107, 114, 123, 124, 137, 140, 143, 155, 156, 161, 176, 186, 296, 297, 311]}, "dispersion_cm-1": {"(ζ, 0, 0)": {"ζ = 0": [-265, -265, 0, 0, 0, 65, 65, 68, 68, 88, 97, 97, 102, 123, 132, 132, 150, 160, 160, 160, 185, 299, 299, 316], "ζ = 1/4*": [-194, -192, 45, 53, 63, 68, 86, 86, 89, 100, 115, 121, 125, 129, 137, 142, 149, 156, 160, 172, 180, 297, 305, 307], "ζ = 1/2*": [59, 67, 71, 76, 79, 86, 87, 97, 101, 107, 114, 123, 124, 137, 139, 143, 155, 155, 161, 176, 186, 296, 297, 311], "ζ = 3/4*": [-194, -191, 52, 56, 57, 62, 84, 88, 91, 98, 105, 118, 124, 130, 135, 143, 155, 160, 165, 173, 181, 297, 305, 307], "ζ = 1": [-265, -265, 33, 33, 38, 38, 54, 58, 88, 88, 89, 89, 102, 105, 132, 132, 156, 160, 160, 172, 189, 299, 299, 317]}, "(ζ, ζ, 0)": {"ζ = 0": [-265, -265, 0, 0, 0, 65, 65, 68, 68, 88, 97, 97, 102, 123, 132, 132, 150, 160, 160, 160, 185, 299, 299, 316], "ζ = 1/8*": [-234, -227, 31, 47, 60, 61, 71, 81, 86, 98, 105, 109, 119, 124, 136, 138, 145, 152, 163, 169, 181, 299, 302, 310], "ζ = 1/4*": [-168, -127, 61, 64, 74, 77, 77, 95, 97, 103, 111, 120, 129, 132, 143, 145, 149, 150, 166, 171, 179, 298, 302, 309], "ζ = 3/8*": [-129, -77, 60, 72, 79, 82, 92, 97, 98, 108, 113, 125, 126, 132, 133, 134, 139, 149, 166, 168, 187, 289, 310, 313], "ζ = 1/2": [-132, -120, 71, 75, 78, 88, 93, 100, 102, 105, 117, 123, 126, 126, 126, 128, 141, 141, 164, 169, 192, 286, 314, 314]}, "(0, 0, ζ)": {"ζ = 0": [-265, -265, 0, 0, 0, 65, 65, 68, 68, 88, 97, 97, 102, 123, 132, 132, 150, 160, 160, 160, 185, 299, 299, 316], "ζ = 1/4*": [-265, -265, 9, 9, 14, 59, 59, 73, 73, 86, 96, 96, 102, 119, 132, 132, 153, 160, 160, 162, 185, 299, 299, 317], "ζ = 1/2*": [-265, -265, 18, 18, 27, 52, 52, 79, 79, 80, 95, 95, 102, 111, 132, 132, 155, 160, 160, 167, 186, 299, 299, 317], "ζ = 3/4*": [-265, -265, 27, 27, 41, 44, 44, 70, 84, 84, 92, 92, 102, 106, 132, 132, 156, 160, 160, 171, 188, 299, 299, 317], "ζ = 1": [-265, -265, 33, 33, 38, 38, 54, 58, 88, 88, 89, 89, 102, 105, 132, 132, 156, 160, 160, 172, 189, 299, 299, 317]}}, "density_of_states": {"bin_width_cm-1": 20, "percent_of_modes": [0, 1, 4, 12, 14, 10, 14, 12, 10, 4, 0, 0, 0, 0, 5, 8], "percent_imaginary": 7.5}, "mean_frequency_cm-1": null, "zero_point_energy_meV_per_atom": null, "vibrational_entropy_J_per_K_mol_atoms": null, "isochoric_heat_capacity_J_per_K_mol_atoms": null}, "structure": {"cell": {"a": 4.15, "c": 23.654}, "sites": [["Ba", "4e", 0, 0, 0.1108], ["Mg", "2c", 0, 0.5, 0.25], ["Zn", "2d", 0, 0.5, 0.75], ["As", "4e", 0, 0, 0.3161], ["As", "4f", 0, 0.5, 0.5002]], "relaxed_in": "r²SCAN+rVV10", "starting_structure": "a calculated one from the Open Quantum Materials Database"}, "ground_state": {"method": "r²SCAN+rVV10", "program": "our DFT code", "energy_above_hull_meV_per_atom": 63, "magnetic_order": "none"}, "notes_on_the_results": {"notes": ["The imaginary modes weren't calculated again with more k-points, although too few can make one where the bands are steep.", "There are imaginary modes at 3 of the 4 wavevectors that were calculated. The lowest calculated mode is 265i cm⁻¹ at Γ. It has 100% of its kinetic energy on As, and moves the atoms mostly perpendicular to c. As moves furthest. So the crystal, as calculated, would distort at 0 K.", "The sums over the modes don't count as values, since they need every mode to be real. With every imaginary mode, which is 7.5% of all, taken as a real one of the same size, the sums over the zone give a mean frequency of 141 cm⁻¹, a zero-point energy of 26.3 meV per atom, and at 298 K an entropy of 38.2 and a heat capacity of 23.8 J/(K·mol of atoms). The lowest gap in the spectrum runs from 192 to 286 cm⁻¹.", "It's calculated as a metal, without LO–TO splitting, so if the real crystal has a gap, the top of each band of modes may be too low.", "The remaining notes are on the crystal's structure and ground state.", "The ground state's bands, in r²SCAN+rVV10, touch or overlap only slightly, and that functional can close a real gap."]}, "run_times": {"this_property": ["Our DFT code, r²SCAN+rVV10 single point (8 atoms, 576 k-points): 29 s on 4 vCPUs (AMD EPYC).", "Our DFT code, r²SCAN+rVV10 single point, 38 runs: from 30 s (8 atoms, 576 k-points) to 92 s (16 atoms, 288 k-points) on 16 vCPUs, summing to 39 min.", "phonopy, phonon spectrum and thermal properties from given force constants (8 atoms): 2 s on 4 vCPUs (AMD EPYC).", "phonopy, phonon density of states from given force constants (8 atoms): 1 s on 4 vCPUs (AMD EPYC).", "phonopy, phonon dispersion from given force constants (8 atoms): 2 s on 4 vCPUs (AMD EPYC).", "Together these used 10 vCPU-hours."]}}